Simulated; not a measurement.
{"formula": "CrSi", "space_group": "P2_13", "property": "relaxed structure and ground state", "method": {"name": "PBE", "program": "VASP 6.6.1", "in_general": "The crystal is relaxed with density functional theory in VASP, a plane-wave PAW code, using PBE, a GGA functional, with spin. DFT starts from a learned potential's guess (PET-MAD or PET-OMat) where that lies near the starting structure, and from the starting structure too where the guess goes far. A few collinear magnetic orders are tried wherever a moment survives, and the relaxation keeps the starting symmetry unless such an order lowers it. All this is at 0 K, for perfectly ordered crystals, without zero-point energy, spin–orbit coupling, a Hubbard U or long-range dispersion forces. VASP gives the energies, forces and stresses, and our own optimiser moves the atoms and the cell, with the stress corrected for the finite cutoff."}, "caution": "Some of these results are doubtful; see the notes after them.", "values": {"volume_Å3_per_atom": 12.13, "density_g_per_cm3": 5.48, "formation_energy_eV_per_atom": -0.284, "band_gap_eV": 0.0, "magnetic_order": "ferromagnetic", "net_spin_moment_μB_per_formula_unit": 0.32, "largest_atomic_spin_moment_μB": 0.3}, "structure": {"cell": {"a": 4.596}, "sites": [["Cr", "4a", 0.1124, 0.1124, 0.1124], ["Si", "4a", 0.4024, 0.4024, 0.4024]], "relaxed_in": "PBE", "starting_structure": "a measured one from the Crystallography Open Database", "before_relaxation": {"space_group": "P2_13", "cell": {"a": 4.62}, "sites": [["Cr", "4a", 0.114, 0.114, 0.114], ["Si", "4a", 0.404, 0.404, 0.404]]}}, "measured": ["Measured at an unlisted temperature: a = 4.620 Å (Arkiv foer Kemi, Mineralogi och Geologi, A 11, 1, 1934; COD 1010034). Cells that old were often given in kX units, and so may be 0.2% too short. The relaxed volume is 1.6% smaller. In the measured cell, the relaxed fractional coordinates put every atom within 0.02 Å of its measured place."], "notes_on_the_results": {"notes": ["Relaxed CrSi: space group P2_13, 8 atoms in the primitive cell, 12.13 Å³ per atom, 5.48 g/cm³", "Neighbours: Cr has 7 Si (1 at 2.31, 3 at 2.43 and 3 at 2.56 Å) and 6 Cr at 2.82 Å. Si has 7 Cr (1 at 2.31, 3 at 2.43 and 3 at 2.56 Å). The shortest Si–Si distance is 2.84 Å.", "Formation energy: −0.284 eV per atom, from antiferromagnetic bcc Cr (space group Im-3m) and Si (space group Fd-3m).", "Magnetism: undecided, since the lowest states are too close to rank with confidence. One has opposed spins and no net moment, and the results here are for another, which is ferromagnetic, with a net moment of 0.32 μB per formula unit (μ₀M = 0.155 T). The moments within atomic spheres, whose radii are about 0.4 of each atom's shortest bond and so grow with it, are Cr 0.30 μB. DFT often gives a metal weak moments that the real one lacks, so these may not be real.", "This is the lowest state found from 15 collinear starts. On the structure relaxed from parallel spins, rougher runs with fewer k-points give the states these energies in meV per Cr, by the share of Cr–Cr pairs that are opposed: all at 4.18 Å (0.2 μB on only half of the Cr), −0.3; parallel, 0; no moments, +1.6. With the full k-points, and relaxed only where that promised a gain, the best other state lies 0.3 meV per Cr higher.", "Band gap (PBE): none, so it is a metal. The density of states at the Fermi level, averaged over about 0.1 eV, is 1.05 per eV per atom. Its spin polarisation is 6%, in favour of the majority spin."]}, "run_times": {"this_calculation": ["VASP, PBE single point, 13 runs (8 atoms): from 12 s (432 k-points) to 1.7 min (256 k-points, spin-polarised, light settings) on 16 vCPUs (AMD EPYC), summing to 11 min.", "VASP, PBE single point, 10 runs (16 atoms, spin-polarised): from 1.9 min (5×5×5 k-mesh, light settings) to 4.5 min (216 k-points) on 32 vCPUs, summing to 26 min.", "The learned potential PET-OMat, finite-difference Hessian to precondition DFT's relaxation, 3 runs (8 atoms): 8 s each on 4 vCPUs (Intel Xeon), summing to 24 s.", "VASP, PBE relaxation, 3 runs (8 atoms, 250 k-points, spin-polarised): from 38 s (2 steps) to 2.8 min (5 steps) on 16 vCPUs (AMD EPYC), summing to 6.1 min.", "VASP, PBE single point with band energies (8 atoms, 432 k-points, bands at 69 k-points, spin-polarised): 98 s on 16 vCPUs (AMD EPYC).", "Together these used 19 vCPU-hours."]}}